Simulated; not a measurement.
{"formula": "NaSr2", "space_group": "I4/mmm", "property": "relaxed structure and formation energy", "method": {"name": "r²SCAN", "program": "dft", "known_error": "On alloys and other crystals with few anions or none in our tests, it missed measured formation enthalpies by 0.05 eV per atom and volumes by 1.5% on average. Its competing phases and elements may have used any of our builds. Put on one zero, their energies agreed within 0.13 meV per atom in nine of ten, but about one magnetic run in fifty ended in another state."}, "notes": ["A learned potential took the relaxation's first steps, and DFT finished it. No distortion of lower symmetry was looked for, except any that an order of spins or orbitals brings, so the crystal may be unstable against one.", "The hull is built from a list of measured and predicted phases of these elements, in the same method. Most of those were relaxed by a learned potential and then loosely by DFT, which in a few left the potential's cell as it was.", "The states at the Fermi level are averaged over about 0.1 eV.", "The formation energy is relative to bcc Na and fcc Sr (ferromagnetic in r²SCAN, unlike the real metal; the moments lower that metal by about 8 meV per Sr atom).", "Our list of phases has no other structure of this formula, so none was compared."], "values": {"formation_energy_eV_per_atom": 0.014, "energy_above_hull_meV_per_atom": 18, "cohesive_energy_eV_per_atom": 1.54, "band_gap_eV": 0.0, "states_at_fermi_level_per_eV_per_atom": 0.75, "unenhanced_sommerfeld_coefficient_mJ_per_K2_per_mol_of_atoms": 1.78, "density_g_per_cm3": 2.19, "volume_Å3_per_atom": 50.21, "magnetic_order": "none", "dimensions_of_bonding": 3, "is_polar": false, "nearest_neighbours_Å": {"Na–Sr": 3.92}, "neighbours": {"Na": "8 Sr at 3.92 Å", "Sr": "4 Na at 3.92 Å and 8 Sr (4 at 4.30 and 4 at 4.44 Å)"}, "energy_above_that_mixture_meV_per_atom": 18}, "structure": {"cell": {"a": 4.439, "c": 15.289}, "sites": [["Na", "2a", 0, 0, 0], ["Sr", "4e", 0, 0, 0.3463]], "relaxed_in": "r²SCAN", "before_relaxation": {"source": "a calculated one from the Alexandria database", "space_group": "I4/mmm", "cell": {"a": 4.444, "c": 14.873}, "sites": [["Na", "2a", 0, 0, 0], ["Sr", "4e", 0, 0, 0.3459]]}}, "notes_on_the_results": {"notes": ["The relaxed crystal is itself among the listed phases, one from Alexandria.", "No lower state came from starting with parallel or opposed spins."]}, "run_times": {"relaxation_and_ground_state": ["The learned potential PET-MAD, first guess at the structure, which DFT may not use (3 atoms): 13 s on 4 vCPUs (AMD EPYC).", "r²SCAN single point, 8 runs: from 4 s (3 atoms, 243 k-points, light settings) to 24 s (6 atoms, 128 k-points, spin-polarised, light settings) on 4 vCPUs, summing to 81 s.", "r²SCAN single point (6 atoms, 128 k-points, spin-polarised, light settings): 2 s on one H100 GPU.", "r²SCAN single point (6 atoms, 128 k-points, spin-polarised, light settings): 3 s on 16 vCPUs (AMD EPYC).", "r²SCAN relaxation, 2 runs (3 atoms): 9 s (243 k-points, 5 steps) and 29 s (1,728 k-points, 6 steps) on 4 vCPUs (Intel Xeon 6975P-C).", "r²SCAN single point with band energies (3 atoms, 400 k-points, bands at 172 k-points): 3 s on 16 vCPUs (AMD EPYC).", "Together these used 10 vCPU-minutes and 2 s of an H100."]}}